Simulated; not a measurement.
{"formula": "Ni2Al", "space_group": "Pnma", "property": "Bader charges", "method": {"name": "r²SCAN, with Bader's analysis of the density", "program": "our DFT code", "known_error": "In our tests on over 100 crystals, our DFT code's and VASP's mean charges of an element differed by 0.01 e in the median, and by about 0.3 e at most, in perchlorates, where our DFT code's match a calculation with all the electrons."}, "notes": ["Sites are numbered by element in the order of the structure's list, and are given only where an element's atoms differ by 0.05 e or more.", "A Bader charge is not an oxidation state: in a salt it's usually smaller, and in an alloy it also counts how the atoms share the space.", "Our own script averages the atoms' charges, and gives any maximum of the density on a bond between two like atoms of a non-metal or metalloid to those atoms.", "Electrons between the atoms, as in an electride, count as an atom's unless the density has a maximum there."], "structure": {"cell": {"a": 5.95, "b": 2.692, "c": 8.454}, "sites": [["Ni", "4c", 0.0989, 0.25, 0.0958], ["Ni", "4c", 0.1499, 0.25, 0.4211], ["Al", "4c", 0.1256, 0.25, 0.7296]], "relaxed_in": "r²SCAN", "starting_structure": "a calculated one from the Alexandria database"}, "values": {"mean_charges_e": {"Ni": -0.98, "Al": 1.97}, "charges_of_unlike_sites_e": {"Ni1": -1.12, "Ni2": -0.84}, "mean_basin_volumes_Å3": {"Ni": 14.3, "Al": 5.3}}, "ground_state": {"method": "r²SCAN", "program": "our DFT code", "energy_above_hull_meV_per_atom": 86, "magnetic_order": "none"}, "notes_on_the_results": {"notes": ["The remaining notes are on the crystal's structure and ground state.", "The crystal lies 86 meV per atom above another structure of this formula, one built by analogy with a form of Pt₂Al, in space group Pmma."]}, "run_times": {"this_property": ["Our DFT code, r²SCAN single point with Bader charges (12 atoms, 630 k-points): 1.7 min on 4 vCPUs (Intel Xeon)."]}}